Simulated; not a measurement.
{"formula": "La4ZrZn5", "space_group": "P4/mmm", "property": "magnetic ground state among collinear orders", "method": {"name": "r²SCAN", "program": "dft", "known_error": "On metals with no moment on V to Ni or in an f shell in our tests, it told rightly whether a magnet has a net moment or is an antiferromagnet in 4 of 7, gave moments to 7 of 18 that have no magnetic order, and made weak magnets' moments several times too large. Its competing phases and elements may have used any of our builds. Put on one zero, their energies agreed within 0.13 meV per atom in nine of ten, but about one magnetic run in fifty ended in another state."}, "notes": ["The moments are spins alone, and a site's is that within a sphere whose radius is about 0.4 of its atom's shortest bond.", "A label such as La1 counts that element's sites, in the structure's order."], "caution": "Some of these results are doubtful; see the notes after them.", "structure": {"cell": {"a": 3.646, "c": 18.49}, "sites": [["La", "2g", 0, 0, 0.1849], ["La", "2g", 0, 0, 0.395], ["Zr", "1a", 0, 0, 0], ["Zn", "1d", 0.5, 0.5, 0.5], ["Zn", "2h", 0.5, 0.5, 0.0748], ["Zn", "2h", 0.5, 0.5, 0.2914]], "relaxed_in": "r²SCAN", "starting_structure": "a calculated one from the Alexandria database"}, "values": {"magnetic_order": "antiferromagnetic", "kind_of_order_is_decided_in_this_method": true, "net_moment_μB_per_formula_unit": 0.0, "site_moments_μB": {"La1": [0.06, -0.06], "Zr": [0.28, -0.28]}, "list_of_orders": [{"order": "the ground state's order (spins opposed in all of the Zr–Zr pairs at 3.62 Å and none at 18.67 Å)", "energy_meV_per_magnetic_atom": -22}, {"order": "spins opposed in all of the Zr–Zr pairs at 3.62 Å and all at 18.67 Å", "energy_meV_per_magnetic_atom": -19.3}, {"order": "parallel spins (0.1 μB on Zr)", "energy_meV_per_magnetic_atom": -6.4}, {"order": "spins opposed in half of the Zr–Zr pairs at 3.62 Å and none at 18.67 Å", "energy_meV_per_magnetic_atom": -2.9}, {"order": "no moments", "energy_meV_per_magnetic_atom": 0}]}, "ground_state": {"method": "r²SCAN", "program": "dft", "energy_above_hull_meV_per_atom": 39}, "notes_on_the_results": {"notes": ["By their coarse meshes of k-points, the list's energies can be several meV off.", "Spins are opposed in all of the Zr–Zr pairs at 3.65 Å and in none at 5.16 Å. The spins form alternating (110) layers, 2.6 Å apart. DFT often gives a metal weak moments that the real one lacks, so this one's may not be real.", "This is the lowest state found from ten collinear starts. The list's distances and energies, per Zr, are from rougher runs with fewer k-points, on the structure relaxed from parallel spins. With the two compared states relaxed and with the full k-points, this state lies 25 meV per Zr below the state without moments."]}}